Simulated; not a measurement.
{"formula": "Nd2SiO5", "space_group": "P2_1/c", "property": "infrared spectrum", "method": {"name": "r²SCAN, from the harmonic vibrations at Γ and the Born charges", "program": "our DFT code", "known_error": "In our tests of r²SCAN on 200 measured infrared and Raman lines of 41 crystals, half of the frequencies were within 1.6% and nine in ten within 7%, soft ones worst, but no intensity was compared with a measurement; none of those tests used our PAW files with 4f in the core."}, "notes": ["By symmetry, the optical modes are 24Ag + 24Bg, seen in Raman spectra alone; and 23Au + 22Bu, seen in infrared spectra alone.", "Only a few kinds of bond are examined in naming a mode's motion, so it may also stretch others.", "The lines are at their harmonic, transverse frequencies. Stability away from Γ wasn't calculated. Intensities are areas, averaged over directions and for a mole of the formula as it's written. A relative one has the largest as 100, and is null where symmetry forbids the line. Brackets give the direction of the field that is absorbed. Only the main shares of the kinetic energy are given.", "The remaining notes are on the crystal's structure and ground state.", "Nd is calculated as trivalent, with its 4f electrons held in the core, so their moment and levels are left out. Its PAW file is pslibrary's, regenerated with an added f projector that was set by agreement with VASP.", "The gap in r²SCAN is usually too narrow, but the 4f levels that are left out, above all Pr's and Tb's, can really lie inside a wide gap, and make the real one narrower still."], "caution": "Some of these results are doubtful; see the notes after them.", "structure": {"cell": {"a": 9.267, "b": 7.298, "c": 6.899, "beta": 108.3}, "sites": [["Nd", "4e", 0.0218, 0.124, 0.2348], ["Nd", "4e", 0.39, 0.1522, 0.0923], ["Si", "4e", 0.2985, 0.5826, 0.0436], ["O", "4e", 0.1169, 0.1231, 0.9536], ["O", "4e", 0.1182, 0.6347, 0.9937], ["O", "4e", 0.2956, 0.0692, 0.3655], ["O", "4e", 0.3653, 0.0389, 0.7512], ["O", "4e", 0.4069, 0.7434, 0.5584]], "relaxed_in": "r²SCAN", "starting_structure": "a calculated one from the Materials Project"}, "values": {"infrared_active_lines": 45, "strongest_line_cm-1": 917, "its_intensity_km_per_mol": 742, "total_intensity_km_per_mol": 6330, "highest_polar_longitudinal_frequency_cm-1": 1036, "lines": [{"frequency_cm-1": 91, "symmetry": "Bg", "relative_intensity": null, "raman_active": true, "kinetic_energy": "Nd 77%, O 19%"}, {"frequency_cm-1": 92, "symmetry": "Ag", "relative_intensity": null, "raman_active": true, "kinetic_energy": "Nd 87%"}, {"frequency_cm-1": 92, "symmetry": "Au (∥ b)", "relative_intensity": 0, "raman_active": false, "kinetic_energy": "Nd 92%"}, {"frequency_cm-1": 96, "symmetry": "Bu (⊥ b)", "relative_intensity": 1, "raman_active": false, "kinetic_energy": "Nd 92%"}, {"frequency_cm-1": 97, "symmetry": "Ag", "relative_intensity": null, "raman_active": true, "kinetic_energy": "Nd 92%"}, {"frequency_cm-1": 104, "symmetry": "Au (∥ b)", "relative_intensity": 0, "raman_active": false, "kinetic_energy": "Nd 94%"}, {"frequency_cm-1": 107, "symmetry": "Bg", "relative_intensity": null, "raman_active": true, "kinetic_energy": "Nd 96%"}, {"frequency_cm-1": 107, "symmetry": "Ag", "relative_intensity": null, "raman_active": true, "kinetic_energy": "Nd 83%"}, {"frequency_cm-1": 107, "symmetry": "Ag", "relative_intensity": null, "raman_active": true, "kinetic_energy": "Nd 94%"}, {"frequency_cm-1": 114, "symmetry": "Bu (⊥ b)", "relative_intensity": 3, "raman_active": false, "kinetic_energy": "Nd 94%"}, {"frequency_cm-1": 116, "symmetry": "Au (∥ b)", "relative_intensity": 0, "raman_active": false, "kinetic_energy": "Nd 92%"}, {"frequency_cm-1": 137, "symmetry": "Bg", "relative_intensity": null, "raman_active": true, "kinetic_energy": "Nd 81%"}, {"frequency_cm-1": 140, "symmetry": "Au (∥ b)", "relative_intensity": 6, "raman_active": false, "kinetic_energy": "Nd 69%, O 25%"}, {"frequency_cm-1": 143, "symmetry": "Ag", "relative_intensity": null, "raman_active": true, "kinetic_energy": "Nd 96%"}, {"frequency_cm-1": 151, "symmetry": "Bg", "relative_intensity": null, "raman_active": true, "kinetic_energy": "O 71%, Nd 21%"}, {"frequency_cm-1": 153, "symmetry": "Au (∥ b)", "relative_intensity": 14, "raman_active": false, "kinetic_energy": "Nd 69%, O 26%"}, {"frequency_cm-1": 157, "symmetry": "Ag", "relative_intensity": null, "raman_active": true, "kinetic_energy": "Nd 78%, O 18%"}, {"frequency_cm-1": 162, "symmetry": "Bg", "relative_intensity": null, "raman_active": true, "kinetic_energy": "Nd 56%, O 35%"}, {"frequency_cm-1": 163, "symmetry": "Bu (⊥ b)", "relative_intensity": 2, "raman_active": false, "kinetic_energy": "O 58%, Nd 35%"}, {"frequency_cm-1": 173, "symmetry": "Ag", "relative_intensity": null, "raman_active": true, "kinetic_energy": "O 64%, Nd 31%"}, {"frequency_cm-1": 176, "symmetry": "Au (∥ b)", "relative_intensity": 8, "raman_active": false, "kinetic_energy": "Nd 56%, O 38%"}, {"frequency_cm-1": 180, "symmetry": "Bg", "relative_intensity": null, "raman_active": true, "kinetic_energy": "Nd 83%"}, {"frequency_cm-1": 185, "symmetry": "Bu (⊥ b)", "relative_intensity": 0, "raman_active": false, "kinetic_energy": "Nd 75%, O 23%"}, {"frequency_cm-1": 188, "symmetry": "Au (∥ b)", "relative_intensity": 5, "raman_active": false, "kinetic_energy": "O 78%, Si 19%"}, {"frequency_cm-1": 191, "symmetry": "Bu (⊥ b)", "relative_intensity": 13, "raman_active": false, "kinetic_energy": "Nd 66%, O 27%"}, {"frequency_cm-1": 192, "symmetry": "Bg", "relative_intensity": null, "raman_active": true, "kinetic_energy": "Nd 51%, O 44%"}, {"frequency_cm-1": 211, "symmetry": "Bg", "relative_intensity": null, "raman_active": true, "kinetic_energy": "O 60%, Nd 37%"}, {"frequency_cm-1": 211, "symmetry": "Bu (⊥ b)", "relative_intensity": 55, "raman_active": false, "kinetic_energy": "O 62%, Nd 27%", "motion": "stretches Nd–O"}, {"frequency_cm-1": 214, "symmetry": "Ag", "relative_intensity": null, "raman_active": true, "kinetic_energy": "O 72%, Si 16%"}, {"frequency_cm-1": 222, "symmetry": "Bg", "relative_intensity": null, "raman_active": true, "kinetic_energy": "Nd 44%, O 42%"}, {"frequency_cm-1": 225, "symmetry": "Au (∥ b)", "relative_intensity": 29, "raman_active": false, "kinetic_energy": "O 69%, Nd 21%"}, {"frequency_cm-1": 229, "symmetry": "Ag", "relative_intensity": null, "raman_active": true, "kinetic_energy": "O 81%", "motion": "stretches Nd–O"}, {"frequency_cm-1": 235, "symmetry": "Ag", "relative_intensity": null, "raman_active": true, "kinetic_energy": "O 80%", "motion": "stretches Nd–O"}, {"frequency_cm-1": 235, "symmetry": "Bu (⊥ b)", "relative_intensity": 66, "raman_active": false, "kinetic_energy": "O 51%, Nd 37%"}, {"frequency_cm-1": 245, "symmetry": "Bu (⊥ b)", "relative_intensity": 40, "raman_active": false, "kinetic_energy": "O 85%", "motion": "turns SiO₄ groups"}, {"frequency_cm-1": 249, "symmetry": "Au (∥ b)", "relative_intensity": 1, "raman_active": false, "kinetic_energy": "O 78%", "motion": "stretches Nd–O"}, {"frequency_cm-1": 259, "symmetry": "Bg", "relative_intensity": null, "raman_active": true, "kinetic_energy": "O 71%, Nd 22%", "motion": "stretches Nd–O"}, {"frequency_cm-1": 265, "symmetry": "Bg", "relative_intensity": null, "raman_active": true, "kinetic_energy": "O 63%, Nd 21%, Si 17%", "motion": "shifts SiO₄ groups"}, {"frequency_cm-1": 266, "symmetry": "Ag", "relative_intensity": null, "raman_active": true, "kinetic_energy": "O 84%", "motion": "stretches Nd–O"}, {"frequency_cm-1": 266, "symmetry": "Au (∥ b)", "relative_intensity": 0, "raman_active": false, "kinetic_energy": "O 89%", "motion": "turns SiO₄ groups"}, {"frequency_cm-1": 267, "symmetry": "Bu (⊥ b)", "relative_intensity": 9, "raman_active": false, "kinetic_energy": "O 93%", "motion": "turns SiO₄ groups"}, {"frequency_cm-1": 273, "symmetry": "Bu (⊥ b)", "relative_intensity": 5, "raman_active": false, "kinetic_energy": "O 83%", "motion": "stretches Nd–O"}, {"frequency_cm-1": 285, "symmetry": "Bg", "relative_intensity": null, "raman_active": true, "kinetic_energy": "O 87%"}, {"frequency_cm-1": 285, "symmetry": "Au (∥ b)", "relative_intensity": 0, "raman_active": false, "kinetic_energy": "O 83%"}, {"frequency_cm-1": 295, "symmetry": "Ag", "relative_intensity": null, "raman_active": true, "kinetic_energy": "O 76%, Si 23%", "motion": "shifts SiO₄ groups"}, {"frequency_cm-1": 331, "symmetry": "Ag", "relative_intensity": null, "raman_active": true, "kinetic_energy": "O 94%", "motion": "stretches Nd–O"}, {"frequency_cm-1": 334, "symmetry": "Au (∥ b)", "relative_intensity": 51, "raman_active": false, "kinetic_energy": "O 94%", "motion": "stretches Nd–O"}, {"frequency_cm-1": 341, "symmetry": "Au (∥ b)", "relative_intensity": 17, "raman_active": false, "kinetic_energy": "O 97%", "motion": "stretches Nd–O"}, {"frequency_cm-1": 346, "symmetry": "Bu (⊥ b)", "relative_intensity": 15, "raman_active": false, "kinetic_energy": "O 97%", "motion": "bends SiO₄ groups"}, {"frequency_cm-1": 355, "symmetry": "Bg", "relative_intensity": null, "raman_active": true, "kinetic_energy": "O 95%", "motion": "stretches Nd–O"}, {"frequency_cm-1": 362, "symmetry": "Bu (⊥ b)", "relative_intensity": 38, "raman_active": false, "kinetic_energy": "O 92%", "motion": "stretches Nd–O"}, {"frequency_cm-1": 371, "symmetry": "Bg", "relative_intensity": null, "raman_active": true, "kinetic_energy": "O 97%", "motion": "stretches Nd–O"}, {"frequency_cm-1": 375, "symmetry": "Ag", "relative_intensity": null, "raman_active": true, "kinetic_energy": "O 99%", "motion": "bends SiO₄ groups"}, {"frequency_cm-1": 382, "symmetry": "Bg", "relative_intensity": null, "raman_active": true, "kinetic_energy": "O 97%", "motion": "bends SiO₄ groups"}, {"frequency_cm-1": 389, "symmetry": "Ag", "relative_intensity": null, "raman_active": true, "kinetic_energy": "O 94%", "motion": "bends SiO₄ groups"}, {"frequency_cm-1": 393, "symmetry": "Bu (⊥ b)", "relative_intensity": 36, "raman_active": false, "kinetic_energy": "O 93%", "motion": "stretches Nd–O"}, {"frequency_cm-1": 404, "symmetry": "Au (∥ b)", "relative_intensity": 2, "raman_active": false, "kinetic_energy": "O 96%", "motion": "bends SiO₄ groups"}, {"frequency_cm-1": 407, "symmetry": "Ag", "relative_intensity": null, "raman_active": true, "kinetic_energy": "O 98%", "motion": "stretches Nd–O"}, {"frequency_cm-1": 428, "symmetry": "Au (∥ b)", "relative_intensity": 0, "raman_active": false, "kinetic_energy": "O 94%", "motion": "stretches Nd–O"}, {"frequency_cm-1": 437, "symmetry": "Bu (⊥ b)", "relative_intensity": 10, "raman_active": false, "kinetic_energy": "O 89%", "motion": "stretches Nd–O"}, {"frequency_cm-1": 438, "symmetry": "Bg", "relative_intensity": null, "raman_active": true, "kinetic_energy": "O 94%", "motion": "bends SiO₄ groups"}, {"frequency_cm-1": 446, "symmetry": "Ag", "relative_intensity": null, "raman_active": true, "kinetic_energy": "O 91%", "motion": "stretches Nd–O"}, {"frequency_cm-1": 460, "symmetry": "Bu (⊥ b)", "relative_intensity": 14, "raman_active": false, "kinetic_energy": "O 93%", "motion": "bends SiO₄ groups"}, {"frequency_cm-1": 474, "symmetry": "Au (∥ b)", "relative_intensity": 0, "raman_active": false, "kinetic_energy": "O 83%, Si 16%", "motion": "bends SiO₄ groups"}, {"frequency_cm-1": 480, "symmetry": "Ag", "relative_intensity": null, "raman_active": true, "kinetic_energy": "O 77%, Si 22%", "motion": "bends SiO₄ groups"}, {"frequency_cm-1": 482, "symmetry": "Bu (⊥ b)", "relative_intensity": 15, "raman_active": false, "kinetic_energy": "O 75%, Si 24%", "motion": "bends SiO₄ groups"}, {"frequency_cm-1": 486, "symmetry": "Bg", "relative_intensity": null, "raman_active": true, "kinetic_energy": "O 87%", "motion": "stretches Nd–O"}, {"frequency_cm-1": 488, "symmetry": "Au (∥ b)", "relative_intensity": 0, "raman_active": false, "kinetic_energy": "O 81%, Si 19%", "motion": "bends SiO₄ groups"}, {"frequency_cm-1": 522, "symmetry": "Bu (⊥ b)", "relative_intensity": 12, "raman_active": false, "kinetic_energy": "O 70%, Si 29%", "motion": "bends SiO₄ groups"}, {"frequency_cm-1": 523, "symmetry": "Bg", "relative_intensity": null, "raman_active": true, "kinetic_energy": "O 75%, Si 24%", "motion": "bends SiO₄ groups"}, {"frequency_cm-1": 524, "symmetry": "Au (∥ b)", "relative_intensity": 22, "raman_active": false, "kinetic_energy": "O 74%, Si 26%", "motion": "bends SiO₄ groups"}, {"frequency_cm-1": 530, "symmetry": "Bg", "relative_intensity": null, "raman_active": true, "kinetic_energy": "O 77%, Si 22%", "motion": "bends SiO₄ groups"}, {"frequency_cm-1": 535, "symmetry": "Ag", "relative_intensity": null, "raman_active": true, "kinetic_energy": "O 76%, Si 24%", "motion": "bends SiO₄ groups"}, {"frequency_cm-1": 551, "symmetry": "Ag", "relative_intensity": null, "raman_active": true, "kinetic_energy": "O 83%, Si 15%", "motion": "bends SiO₄ groups"}, {"frequency_cm-1": 554, "symmetry": "Bu (⊥ b)", "relative_intensity": 3, "raman_active": false, "kinetic_energy": "O 81%, Si 19%", "motion": "bends SiO₄ groups"}, {"frequency_cm-1": 561, "symmetry": "Au (∥ b)", "relative_intensity": 0, "raman_active": false, "kinetic_energy": "O 83%, Si 16%", "motion": "bends SiO₄ groups"}, {"frequency_cm-1": 565, "symmetry": "Bg", "relative_intensity": null, "raman_active": true, "kinetic_energy": "O 82%, Si 17%", "motion": "bends SiO₄ groups"}, {"frequency_cm-1": 849, "symmetry": "Ag", "relative_intensity": null, "raman_active": true, "kinetic_energy": "O 65%, Si 35%", "motion": "stretches Si–O antisymmetrically"}, {"frequency_cm-1": 850, "symmetry": "Au (∥ b)", "relative_intensity": 15, "raman_active": false, "kinetic_energy": "O 67%, Si 33%", "motion": "stretches Si–O antisymmetrically"}, {"frequency_cm-1": 853, "symmetry": "Bu (⊥ b)", "relative_intensity": 92, "raman_active": false, "kinetic_energy": "O 65%, Si 35%", "motion": "stretches Si–O antisymmetrically"}, {"frequency_cm-1": 858, "symmetry": "Bg", "relative_intensity": null, "raman_active": true, "kinetic_energy": "O 97%", "motion": "stretches Si–O symmetrically"}, {"frequency_cm-1": 860, "symmetry": "Bg", "relative_intensity": null, "raman_active": true, "kinetic_energy": "O 62%, Si 38%", "motion": "stretches Si–O antisymmetrically"}, {"frequency_cm-1": 860, "symmetry": "Bu (⊥ b)", "relative_intensity": 21, "raman_active": false, "kinetic_energy": "O 93%", "motion": "stretches Si–O"}, {"frequency_cm-1": 867, "symmetry": "Au (∥ b)", "relative_intensity": 2, "raman_active": false, "kinetic_energy": "O 88%", "motion": "stretches Si–O"}, {"frequency_cm-1": 873, "symmetry": "Ag", "relative_intensity": null, "raman_active": true, "kinetic_energy": "O 93%", "motion": "stretches Si–O"}, {"frequency_cm-1": 910, "symmetry": "Au (∥ b)", "relative_intensity": 47, "raman_active": false, "kinetic_energy": "O 62%, Si 38%", "motion": "stretches Si–O antisymmetrically"}, {"frequency_cm-1": 915, "symmetry": "Bg", "relative_intensity": null, "raman_active": true, "kinetic_energy": "O 59%, Si 41%", "motion": "stretches Si–O antisymmetrically"}, {"frequency_cm-1": 917, "symmetry": "Bu (⊥ b)", "relative_intensity": 100, "raman_active": false, "kinetic_energy": "O 62%, Si 38%", "motion": "stretches Si–O antisymmetrically"}, {"frequency_cm-1": 927, "symmetry": "Ag", "relative_intensity": null, "raman_active": true, "kinetic_energy": "O 58%, Si 42%", "motion": "stretches Si–O antisymmetrically"}, {"frequency_cm-1": 983, "symmetry": "Au (∥ b)", "relative_intensity": 56, "raman_active": false, "kinetic_energy": "O 57%, Si 43%", "motion": "stretches Si–O antisymmetrically"}, {"frequency_cm-1": 1003, "symmetry": "Bg", "relative_intensity": null, "raman_active": true, "kinetic_energy": "O 59%, Si 41%", "motion": "stretches Si–O antisymmetrically"}, {"frequency_cm-1": 1006, "symmetry": "Ag", "relative_intensity": null, "raman_active": true, "kinetic_energy": "O 57%, Si 43%", "motion": "stretches Si–O antisymmetrically"}, {"frequency_cm-1": 1012, "symmetry": "Bu (⊥ b)", "relative_intensity": 26, "raman_active": false, "kinetic_energy": "O 57%, Si 43%", "motion": "stretches Si–O antisymmetrically"}]}, "ground_state": {"method": "r²SCAN", "program": "our DFT code", "energy_above_hull_meV_per_atom": 0, "magnetic_order_without_4f_moments": "none"}, "notes_on_the_results": {"notes": ["The second strongest line, at 853 cm⁻¹, is 92% as strong as the strongest, so a small error could make them change places.", "The Born charges, as means over directions and each element's atoms, are 3.92 for Nd, 3.16 for Si and −2.20 for O. A line's dipole needn't follow from the mean Born charges, since their principal values run from −2.87 to −1.51 for O.", "The remaining notes are on the crystal's structure and ground state.", "Learned potentials relaxed some other structures of this formula and put them higher, and DFT didn't calculate them, so one may still be lower."]}, "run_times": {"this_property": ["Our DFT code, r²SCAN DFPT Γ-point phonons, permittivity and Born charges with their ground state (32 atoms, 24 k-points): 13 min on 16 vCPUs (AMD EPYC)."]}}